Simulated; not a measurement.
{"material": "amorphous Hf₆₇Ti₂₃Nb₁₀ oxide", "family": "amorphous high-κ oxides", "design": {"base": "Hf", "second": "Ti", "second_percent": 23, "third": "Nb", "third_percent": 10, "fourth": null, "fourth_percent": 0, "nitrogen": 0}, "nominal_atomic_percent": {"Hf": 21.97, "Nb": 3.28, "O": 67.21, "Ti": 7.54}, "method": "One cell of this glass, which learned potentials quenched from the melt and DFT then relaxed. One cell's values scatter about the glass's. Springs kept the hot anions from pairing. So fast a quench leaves more disorder than a real glass has, and the composition may really crystallise or unmix. VASP then calculated the cells in r²SCAN+rVV10 at one k-point, without spin. A cell counts as relaxed if no force is over 0.15 eV/Å. A learned potential proposes how the ions follow a strain or a field, and directions in which it slides are pinned. That can leave one cell's modulus a fifth too high. The moduli are Voigt's averages, an upper bound. Neighbours are counted within 1.32 times the cation's usual distance to its three nearest anions, and their means are over the cations. The mean bond length averages each kind of bond's median. The formation energy is from the elements' crystals and molecules, whose runs had their own cutoff and k-meshes, with no correction. The electrons' responses are plain r²SCAN's. The spectrum is of independent electrons on a finer mesh, with the empty bands raised by HSE06's shift. Tauc's line is fitted where α is 30,000 to 200,000 per cm, and no gap is given where it ends well below the cells' lowest transitions. The index is at 633 nm, from ε∞ in a finite field, with that spectrum's dispersion.", "check_against_measurements": {"summary": "Against measurements on dense films and bulk glasses of oxides and oxynitrides, this method's mean error, and its root-mean-square error in a change, were: density 1% low and 5% (45 cases); Young's modulus 18% low and 21% (29 cases); index 1% high and 3% (34 cases); dielectric constant κ 3% low and 37% (76 cases); Tauc gap 13% low and 23% (31 cases, and 1 with no value). Over amorphous materials of all sorts, they were 1% high and 2% for 50 bond lengths, and 1% high and 13% for 53 coordination numbers. No formation energy or thermal conductivity was compared.", "properties": {"density": {"bar": "met", "least_change_taken_as_resolved": "12%"}, "Young's modulus": {"bar": "missed, with an error in a change of 21% (23% among films), against a bar of 11% and 64% for predicting no change", "least_change_taken_as_resolved": "26%"}, "refractive index": {"bar": "missed, with an error in a change of 4.1% among films, against a bar of 3.5% and 19% for predicting no change", "least_change_taken_as_resolved": "7%"}, "dielectric constant κ": {"bar": "missed, with an error in a change of 37% (45% among films), against a bar of 15% and 90% for predicting no change", "least_change_taken_as_resolved": "57%"}, "Tauc gap": {"bar": "missed, with an error in a change of 23%, against a bar of 9% and 39% for predicting no change", "least_change_taken_as_resolved": "26%"}, "mean bond length": {"bar": "missed, with an error in a change of 2.7% among films, against a bar of 2% and 22% for predicting no change", "least_change_taken_as_resolved": "4%"}, "mean coordination number": {"bar": "missed, with an error in a change of 13% (15% among films), against a bar of 10% and 69% for predicting no change", "least_change_taken_as_resolved": "17%"}}}, "atoms_in_the_cell": {"Hf": 22, "Nb": 2, "O": 65, "Ti": 8}, "density_g_per_cm3": 7.76, "youngs_modulus_gpa": 136.267, "mean_coordination": 5.969, "mean_bond_length_angstrom": 2.051, "formation_energy_ev_per_atom": -3.573, "static_dielectric_constant": 20.562, "refractive_index": 2.154, "tauc_gap_ev": 4.491, "bulk_modulus_gpa": 131.285, "shear_modulus_gpa": 51.344, "electronic_dielectric_constant": 4.469, "hse06_gap_between_levels_at_gamma_ev": 4.167, "failures": [], "structure_from_the_learned_potential": {"cubic_cell_side_angstrom": 10.59, "positions_angstrom": {"Hf": [[2.852, 3.283, 7.476], [9.439, 0.645, 5.132], [0.836, 0.085, 2.161], [7.387, 0.484, 9.681], [4.086, 1.379, 0.375], [3.964, 8.635, 1.112], [4.667, 6.27, 8.734], [9.969, 4.194, 6.247], [0.238, 1.262, 8.152], [2.235, 0.219, 5.629], [5.771, 0.596, 6.59], [5.744, 3.146, 8.669], [3.096, 9.116, 8.431], [9.622, 3.636, 2.819], [1.151, 5.817, 8.805], [1.332, 3.12, 0.692], [0.268, 8.218, 6.428], [3.986, 7.781, 5.097], [1.4, 6.693, 1.401], [4.626, 2.916, 4.494], [10.267, 9.057, 9.745], [7.213, 8.717, 4.814]], "Nb": [[7.474, 8.216, 8.316], [8.709, 4.933, 10.154]], "O": [[4.227, 7.671, 7.205], [3.808, 10.481, 7.119], [5.874, 7.821, 1.386], [9.688, 5.448, 8.645], [2.911, 3.661, 5.457], [5.364, 9.516, 5.323], [8.169, 4.973, 6.199], [0.29, 7.362, 2.928], [1.015, 2.597, 9.387], [8.733, 5.432, 3.351], [4.979, 4.807, 10.139], [3.846, 2.442, 9.054], [5.953, 1.792, 10.294], [1.233, 10.094, 8.929], [4.775, 2.499, 6.715], [7.777, 10.417, 5.912], [9.693, 2.182, 6.656], [1.826, 1.666, 6.919], [9.337, 0.536, 9.244], [6.907, 1.625, 7.961], [8.094, 9.072, 10.141], [0.16, 10.34, 6.517], [7.659, 0.601, 1.184], [6.633, 6.857, 9.132], [0.975, 4.308, 7.385], [9.311, 8.504, 5.088], [3.595, 4.15, 3.155], [3.049, 5.211, 8.181], [5.668, 4.95, 7.446], [0.278, 3.829, 4.542], [3.629, 7.63, 9.826], [7.227, 7.542, 6.581], [1.731, 5.133, 10.561], [9.433, 8.305, 8.005], [8.666, 2.211, 4.044], [0.135, 2.07, 2.029], [5.839, 5.12, 2.126], [1.462, 7.64, 8.006], [9.929, 4.07, 0.657], [8.062, 6.264, 0.694], [3.56, 0.987, 4.354], [5.891, 6.989, 4.582], [3.878, 10.096, 10.0], [7.799, 3.189, 1.929], [2.73, 6.325, 4.574], [6.065, 1.397, 4.732], [7.547, 3.763, 9.45], [6.0, 4.279, 4.775], [5.326, 2.026, 2.563], [0.886, 0.442, 4.153], [10.059, 9.706, 1.029], [2.143, 8.789, 5.696], [1.964, 8.83, 1.481], [3.415, 6.517, 1.607], [8.067, 7.905, 3.015], [6.807, 10.074, 3.219], [6.397, 9.779, 8.294], [2.1, 1.069, 0.961], [10.527, 6.351, 5.622], [3.981, 8.884, 3.369], [9.324, 10.395, 3.19], [3.352, 3.232, 0.925], [4.667, 10.465, 1.664], [0.296, 7.237, 10.366], [1.096, 4.781, 2.405]], "Ti": [[8.325, 9.631, 1.941], [9.608, 6.896, 3.997], [6.903, 6.574, 2.083], [7.175, 1.786, 2.728], [4.971, 10.563, 3.508], [6.534, 5.532, 5.884], [4.263, 4.862, 1.318], [2.127, 4.713, 4.091]]}}, "structure_relaxed_by_dft": {"cubic_cell_side_angstrom": 10.581, "positions_angstrom": {"Hf": [[2.859, 3.286, 7.461], [9.437, 0.674, 5.136], [0.81, 0.107, 2.165], [7.376, 0.478, 9.668], [4.073, 1.375, 0.356], [3.946, 8.637, 1.106], [4.683, 6.266, 8.714], [9.973, 4.203, 6.26], [0.249, 1.249, 8.15], [2.23, 0.23, 5.624], [5.768, 0.592, 6.583], [5.744, 3.14, 8.662], [3.097, 9.094, 8.411], [9.612, 3.646, 2.816], [1.171, 5.808, 8.808], [1.326, 3.121, 0.696], [0.28, 8.207, 6.425], [3.989, 7.785, 5.084], [1.391, 6.694, 1.403], [4.616, 2.907, 4.479], [10.253, 9.05, 9.742], [7.216, 8.713, 4.807]], "Nb": [[7.473, 8.2, 8.306], [8.686, 4.958, 10.149]], "O": [[4.24, 7.661, 7.193], [3.804, 10.469, 7.104], [5.863, 7.83, 1.39], [9.693, 5.434, 8.64], [2.907, 3.656, 5.447], [5.361, 9.504, 5.313], [8.167, 4.988, 6.199], [0.293, 7.348, 2.943], [1.004, 2.594, 9.387], [8.71, 5.423, 3.372], [4.967, 4.806, 10.124], [3.848, 2.431, 9.041], [5.949, 1.789, 10.293], [1.231, 10.077, 8.91], [4.772, 2.493, 6.703], [7.774, 10.409, 5.901], [9.698, 2.182, 6.648], [1.826, 1.671, 6.915], [9.322, 0.527, 9.23], [6.907, 1.617, 7.958], [8.089, 9.056, 10.13], [0.165, 10.322, 6.504], [7.662, 0.601, 1.18], [6.681, 6.804, 9.127], [0.989, 4.299, 7.389], [9.3, 8.467, 5.105], [3.581, 4.138, 3.147], [3.061, 5.205, 8.186], [5.664, 4.936, 7.428], [0.268, 3.812, 4.546], [3.64, 7.616, 9.81], [7.206, 7.537, 6.572], [1.747, 5.126, 10.569], [9.426, 8.305, 7.994], [8.652, 2.217, 4.026], [0.098, 2.063, 2.012], [5.817, 5.113, 2.116], [1.469, 7.628, 7.995], [9.916, 4.095, 0.656], [8.059, 6.272, 0.739], [3.551, 0.991, 4.341], [5.89, 6.983, 4.554], [3.865, 10.082, 9.988], [7.79, 3.213, 1.905], [2.745, 6.312, 4.574], [6.049, 1.378, 4.722], [7.542, 3.764, 9.444], [6.006, 4.259, 4.766], [5.328, 2.036, 2.566], [0.873, 0.483, 4.153], [10.037, 9.704, 1.033], [2.151, 8.784, 5.689], [1.947, 8.819, 1.467], [3.404, 6.523, 1.607], [8.071, 7.896, 3.02], [6.785, 10.039, 3.197], [6.381, 9.761, 8.285], [2.088, 1.077, 0.974], [10.54, 6.329, 5.627], [3.964, 8.879, 3.361], [9.304, 10.37, 3.206], [3.351, 3.225, 0.911], [4.651, 10.466, 1.662], [0.293, 7.227, 10.353], [1.08, 4.764, 2.404]], "Ti": [[8.309, 9.611, 1.937], [9.602, 6.873, 4.015], [6.873, 6.575, 2.109], [7.175, 1.809, 2.706], [4.967, 10.552, 3.504], [6.531, 5.522, 5.866], [4.242, 4.859, 1.301], [2.123, 4.704, 4.088]]}}, "run_times": ["melt and quench on the learned potential PET-MAD-S 1.6 (with VASP's single points, to correct its pressure), 6 runs (97 to 101 atoms): 5,639 to 9,476 s each on 4 vCPUs (AMD EPYC).", "r²SCAN+rVV10 relaxation in VASP, 6 runs (97 to 101 atoms): 445 to 1,941 s each on 16 vCPUs (AMD EPYC, Intel Xeon).", "r²SCAN response to a field in VASP, 4 runs (97 to 101 atoms): 1,677 to 4,551 s each on 16 vCPUs (AMD EPYC).", "r²SCAN response to a field in VASP (again, by damped steps, as the Born charges had missed their sum rule) (101 atoms): 4,746 s on 16 vCPUs (AMD EPYC).", "r²SCAN+rVV10 force constants in VASP, 4 runs (97 to 101 atoms): 799 to 1,204 s each on 16 vCPUs (AMD EPYC, Intel Xeon).", "r²SCAN+rVV10 elastic constants in VASP, 6 runs (97 to 101 atoms): 1,022 to 4,700 s each on 16 vCPUs (AMD EPYC, Intel Xeon).", "HSE06 levels in VASP, 4 runs (97 to 101 atoms): 208 to 401 s each on 16 vCPUs (AMD EPYC, Intel Xeon).", "r²SCAN optical spectrum in VASP, 4 runs (97 to 101 atoms): 762 to 1,279 s each on 16 vCPUs (AMD EPYC)."]}